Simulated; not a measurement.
{"formula": "Hg3CdSe4", "space_group": "Pmn2_1", "property": "surface energy and work function", "of": {"face": "(1 1 0)", "termination": "CdSe, with HgSe at 0.48 Å beneath it as cut"}, "method": {"name": "r²SCAN+rVV10 on a slab", "program": "dft", "known_error": "In our r²SCAN tests, work functions were 0.2 eV too low on average and up to 0.7 (37 faces of 16 crystals), and five elements' mean surface energies within 21% of measurement; compounds' are untested."}, "notes": ["The surface stress is rough: in our test on one face of a metal, it went from 0.8 to 1.9 N/m with the mesh and the thickness.", "The cut breaks 4.9 Hg–Se (2.66 Å) and 2.5 Cd–Se (2.64 Å) bonds per nm², for the two new faces together.", "The slab is bare and stoichiometric. A learned potential (PET-OMat) chose its cut and starting positions, from which r²SCAN+rVV10 relaxed it. A reconstruction may have been missed, and no other thickness was tried.", "The values leave out spin–orbit coupling."], "caution": "Some of these results are doubtful; see the notes after them.", "values": {"surface_energy_J_per_m2": 0.32, "work_function_eV": null, "tensile_surface_stress_averaged_over_directions_N_per_m": 0.3, "outer_atoms_move_out_from_slab_middle_A": {"Cd": -0.69, "Se": 0.18}}, "structure": {"cell": {"a": 8.668, "b": 7.508, "c": 7.099}, "sites": [["Hg", "2a", 0, 0.1659, 0], ["Hg", "4b", 0.2498, 0.333, 0.4986], ["Cd", "2a", 0, 0.8332, 0.5004], ["Se", "2a", 0, 0.1648, 0.6243], ["Se", "2a", 0, 0.8325, 0.1273], ["Se", "4b", 0.249, 0.6671, 0.6234]], "relaxed_in": "r²SCAN+rVV10", "starting_structure": "a calculated one from the Alexandria database", "slab": {"atoms": 32, "thickness_A": 11.4, "surface_cell": {"a": 7.1, "b": 11.47, "gamma": 90.0}}}, "ground_state": {"method": "r²SCAN+rVV10", "program": "dft", "energy_above_hull_meV_per_atom": 25, "magnetic_order": "none"}, "notes_on_the_results": {"notes": ["The crystal has next to no gap, but the slab has one of 0.94 eV, and its Fermi level is taken at the middle of that. So its levels are unreliable, and aren't given as values.", "The atoms of so soft a crystal can stay where the learned potential left them, with forces under the limit, so the outer atoms' moves are unsure.", "Another cut of this face gives 0.27 J/m².", "The remaining notes are on the crystal's structure and ground state.", "The ground state's bands, in r²SCAN+rVV10, touch or overlap only slightly, and that functional can close a real gap."]}, "run_times": {"this_property": ["The learned potential PET-OMat, first guess at the structure, which DFT may not use (16 atoms): 16 s on 4 vCPUs (AMD EPYC).", "The learned potential PET-OMat, screening and relaxations of candidate slabs, 3 runs (at most 112 atoms): from 46 s (1 face) to 4.7 min (13 faces) on 16 vCPUs (AMD EPYC), summing to 6.6 min.", "r²SCAN+rVV10 relaxation in a fixed cell, 2 runs (32 atoms, 24 k-points, cell with vacuum): 8 s (6 steps) and 8 s (7 steps) on one H100 GPU.", "r²SCAN+rVV10 relaxation in a fixed cell, 2 runs (32 atoms, 30 k-points, cell with vacuum): 91 s (5 steps) and 3.1 min (7 steps) on 16 vCPUs (AMD EPYC).", "r²SCAN+rVV10 single point, 6 runs: from 2.4 min (16 atoms, 504 k-points) to 5.5 min (16 atoms, 480 k-points) on 4 vCPUs, summing to 21 min.", "r²SCAN+rVV10 single point (32 atoms, 64 k-points, cell with vacuum): 2.0 min on 16 vCPUs (AMD EPYC).", "r²SCAN+rVV10 single point with band energies (32 atoms, 40 k-points, bands at 14 k-points, cell with vacuum): 98 s on 16 vCPUs (AMD EPYC).", "r²SCAN+rVV10 single point with band energies, 4 runs (32 atoms, cell with vacuum): from 84 s (56 k-points, bands at 16 k-points) to 2.7 min (64 k-points, bands at 20 k-points) on 16 vCPUs (AMD EPYC), summing to 8.1 min.", "r²SCAN+rVV10 relaxation in a fixed cell (32 atoms, 30 k-points, cell with vacuum, 5 steps): 78 s on 16 vCPUs (AMD EPYC).", "r²SCAN+rVV10 single point (32 atoms, 56 k-points, cell with vacuum): 63 s on 16 vCPUs (AMD EPYC).", "Together these used 8.2 vCPU-hours and 16 s of an H100.", "These runs were for 5 cuts of its faces together."]}}